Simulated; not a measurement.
{"material": "amorphous Sb₂₆Ge₂₀S₄₉Se₅", "nominal_atomic_percent": {"Ge": 20.0, "S": 49.0, "Sb": 26.0, "Se": 5.0}, "how_its_cells_were_made": "A learned potential (a NEP) cooled 6 melts of about 100 atoms (starting temperature 1200 K) at 0.7 K/ps, under 0.3 GPa, and another, PET-MAD, annealed them. VASP, in r²SCAN+rVV10 without spin, then relaxed each glass's atoms and volume at 0 K. The melts were cooled under a load, which was chosen to bring six trial glasses near their measured densities. So fast a quench leaves more disorder than a real glass has, and the composition may really crystallise or unmix.", "cell": "Number 1 of 6. One cell's values scatter about the glass's.", "atoms_in_the_cell": {"Ge": 20, "S": 49, "Sb": 26, "Se": 5}, "structure": {"method": "A learned potential's quench, last relaxed in r²SCAN+rVV10 by our DFT code.", "cubic_cell_side_angstrom": 14.095, "positions_angstrom": {"Ge": [[10.46, 0.79, 14.03], [2.17, 6.43, 0.45], [11.92, 12.74, 4.38], [5.54, 11.93, 3.57], [8.12, 9.73, 9.55], [3.75, 9.34, 1.95], [11.1, 1.69, 11.8], [13.73, 1.14, 10.32], [3.06, 0.43, 10.59], [4.57, 8.69, 10.12], [6.99, 7.77, 2.14], [11.39, 9.4, 11.69], [7.41, 13.64, 13.03], [5.47, 11.93, 10.4], [8.55, 2.6, 8.6], [1.77, 6.46, 9.82], [1.95, 2.96, 8.33], [10.03, 5.97, 1.65], [2.33, 9.07, 7.55], [0.04, 11.16, 6.55]], "S": [[10.84, 0.52, 4.71], [8.18, 0.49, 11.17], [9.12, 2.28, 1.0], [11.0, 5.22, 13.85], [4.69, 3.28, 13.68], [6.41, 11.71, 12.38], [8.56, 8.68, 7.64], [10.12, 8.97, 13.58], [0.82, 8.36, 9.08], [12.84, 11.03, 8.38], [3.68, 10.59, 10.76], [5.76, 4.17, 7.39], [7.37, 1.93, 4.26], [1.99, 0.87, 1.38], [13.9, 13.09, 5.42], [11.45, 7.36, 10.77], [1.1, 13.6, 10.04], [12.83, 5.4, 6.44], [13.45, 9.82, 0.51], [7.28, 12.24, 4.97], [11.77, 0.03, 10.35], [10.95, 10.9, 5.18], [4.45, 8.44, 7.9], [1.93, 8.11, 5.6], [3.02, 1.7, 6.83], [2.31, 7.69, 2.38], [2.12, 11.27, 7.37], [10.27, 7.3, 4.73], [6.82, 11.33, 8.73], [12.68, 5.3, 2.73], [0.32, 2.92, 4.86], [9.87, 10.75, 10.61], [8.43, 9.4, 2.56], [0.47, 5.43, 11.24], [6.2, 6.75, 3.93], [2.93, 10.83, 0.53], [4.37, 13.75, 4.06], [4.61, 13.63, 9.22], [3.62, 0.16, 12.64], [3.03, 2.65, 10.25], [11.94, 12.33, 2.22], [4.42, 10.04, 3.98], [6.14, 11.92, 1.46], [9.41, 12.91, 13.85], [5.47, 8.6, 0.7], [13.35, 2.25, 12.22], [3.53, 4.79, 4.55], [3.51, 7.03, 11.15], [13.85, 2.57, 8.58]], "Sb": [[13.9, 9.11, 4.85], [7.72, 4.3, 11.48], [10.67, 4.9, 4.02], [8.05, 4.33, 6.6], [0.34, 5.32, 4.49], [12.6, 0.52, 1.52], [8.97, 6.37, 8.53], [8.31, 0.42, 2.5], [6.49, 2.06, 10.24], [6.23, 0.28, 5.69], [5.84, 0.26, 1.04], [12.0, 7.67, 6.57], [0.61, 13.55, 13.99], [10.68, 8.5, 2.25], [14.08, 9.87, 12.24], [14.05, 7.08, 13.06], [10.36, 3.72, 10.25], [9.66, 6.75, 12.43], [2.69, 2.48, 4.48], [10.64, 11.69, 7.52], [2.35, 2.52, 13.64], [5.29, 4.74, 2.77], [0.85, 11.36, 1.75], [6.31, 5.73, 9.32], [4.73, 5.73, 14.1], [11.31, 0.42, 7.15]], "Se": [[8.8, 0.38, 7.75], [7.81, 6.03, 0.74], [2.41, 5.24, 7.86], [1.35, 4.38, 1.32], [6.79, 8.37, 11.03]]}}, "density": {"method": "The volume that VASP's r²SCAN+rVV10 gave after the learned potential's quench.", "known_error": "It was about 4% under the measured density in 32 chalcogenide glasses and films.", "g_per_cm3": 3.9}, "thermal_conductivity": {"method": "Calculated by the harmonic theory of Allen and Feldman, in r²SCAN+rVV10 without spin, by our plane-wave PAW DFT code. That relaxed the cell's atoms again at its volume, to 0.003 eV/Å, and found its force constants by perturbation theory, at 300 eV and Γ. They were interpolated to 4×4×4 wavevectors, with the long-ranged forces of the Born charges. A mode's diffusivity sums its couplings to the others by the heat flux, and we gave that sum's delta function a Gaussian's standard deviation of 0.49 meV, which is four spacings of the lower half of the modes. The modes have Bose–Einstein statistics, and the structure is frozen at every temperature. Anharmonicity, the long free paths of sound waves, any electrons' heat and a film's interfaces are left out.", "known_error": "It usually reads low, and it failed its check on changes. For about 35 chalcogenide glasses and films at room temperature, it gave a median of about 0.75 of the measured value, and 0.6 to 1.15 for eight in ten. Most bulk selenides read about 0.7, as did Ge₂Sb₂Te₅, the best-measured film, while one laboratory's films and two Te-rich glasses mostly read high. It followed the changes among bulk Ge–Ga–Se glasses, but among like tellurides it did worse than assuming none. Other temperatures are unchecked, and many such glasses soften or crystallise below 600 K.", "cautions": ["Some of these results are doubtful; see the notes after them."], "at_300_k_w_per_m_k": 0.162, "along_x_y_and_z_at_300_k_w_per_m_k": [0.181, 0.165, 0.139], "by_temperature_w_per_m_k": {"100 K": 0.137, "150 K": 0.15, "200 K": 0.156, "250 K": 0.16, "300 K": 0.162, "400 K": 0.164, "500 K": 0.165, "600 K": 0.166}, "notes_on_the_results": {"cautions": ["In this cell, some interpolated modes away from Γ are imaginary, and are left out."]}}, "dielectric_response": {"method": "Perturbation theory in r²SCAN+rVV10 by our DFT code, on one shifted k-point, with the ions' part from the harmonic modes at Γ. One soft mode can dominate that part in a cell.", "known_error": "These weren't checked against measurements, and defect levels in a quenched cell's gap can inflate them. In 99 chalcogenide cells the electronic constant was a median 6% above that of a method in VASP, and the static one 9%.", "electronic_dielectric_constant": 7.5, "static_dielectric_constant": 18.6, "mean_born_charges_e": {"Ge": 2.53, "S": -1.74, "Sb": 1.65, "Se": -1.67}}, "run_times": ["r²SCAN+rVV10 relaxation, perturbation theory with a field and Allen–Feldman sums in our DFT code (100 atoms): 950 s on 16 vCPUs (AMD EPYC)."]}